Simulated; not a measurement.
{"formula": "CsRb2Al3F12", "space_group": "R-3m", "property": "spin–orbit splittings at the band edges", "method": {"name": "r²SCAN with spin–orbit coupling", "program": "dft", "known_error": "In our tests on 11 semiconductors with no atom heavier than tellurium, r²SCAN's split-off energies were typically 5% under the measured ones (in Carrier and Wei, arXiv:cond-mat/0403409), while its gaps are usually too narrow, and its spin splittings have had only one test against measurement (Sakano et al., arXiv:1205.3005)."}, "notes": ["The bands, and so the gap, were made self-consistent with spin–orbit coupling, with no atom moved.", "The crystal has an inversion, which with time reversal keeps every level twofold, so no band's spins are split.", "The remaining notes are on the crystal's structure and ground state.", "The gap of a halide in r²SCAN is typically 25 to 35% too narrow, by our tests."], "values": {"r²SCAN_gap_without_the_coupling_eV": 7.38, "r²SCAN_gap_with_the_coupling_eV": 7.32, "valence_top_at": "Γ", "conduction_bottom_at": "Γ", "valence_spin_splitting_meV": 0, "valence_spin_splitting_coefficient_α_eV_Å": 0, "conduction_spin_splitting_meV": 0, "conduction_spin_splitting_coefficient_α_eV_Å": 0}, "structure": {"cell": {"a": 7.066, "c": 18.936}, "sites": [["Cs", "3a", 0, 0, 0], ["Rb", "6c", 0, 0, 0.3766], ["Al", "9d", 0.5, 0, 0.5], ["F", "18h", 0.1252, 0.8748, 0.1509], ["F", "18h", 0.1361, 0.8639, 0.7434]], "relaxed_in": "r²SCAN", "starting_structure": "a calculated one from the Alexandria database"}, "ground_state": {"method": "r²SCAN", "program": "dft", "energy_above_hull_meV_per_atom": 42, "magnetic_order": "none"}, "notes_on_the_results": {"notes": ["Without the coupling, neither edge is a threefold level that lies clear of the other bands, so no split-off energy is given."]}, "run_times": {"this_property": ["r²SCAN+SOC single point with band energies (18 atoms, 50 k-points, with a search for the band edges over many further k-points): 14 s on 16 vCPUs (Intel Xeon)."]}}